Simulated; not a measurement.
{"formula": "KZrSnF7", "space_group": "Pmna", "property": "electric field gradients and quadrupole couplings", "method": {"name": "r²SCAN", "program": "dft", "known_error": "In our tests on 74 crystals, 83 quadrupole couplings of various elements lay typically 10% from the measured ones, and within 25% four times in five, though small ones can be far off."}, "notes": ["The gradients are for atoms at rest. Vzz is the tensor's principal value of largest size. A coupling is the size of eQVzz/h, for the isotope's tabulated quadrupole moment Q (Stone, IAEA, INDC(NDS)-0833, 2021). A site's number counts its element's sites in the structure's order.", "Spin–orbit coupling is left out, which can move the gradients at and beside Sn. In our tests it moved some heavy elements' by next to nothing, and Bi's in Bi₂Se₃ by over half.", "The remaining notes are on the crystal's structure and ground state.", "The gap of a halide in r²SCAN is typically 25 to 35% too narrow, by our tests."], "caution": "Some of these results are doubtful; see the notes after them.", "structure": {"cell": {"a": 8.356, "b": 5.949, "c": 12.428}, "sites": [["K", "4g", 0.25, 0.2875, 0.25], ["Zr", "4h", 0, 0.2493, 0.5851], ["Sn", "4h", 0, 0.2601, 0.9078], ["F", "4e", 0.3559, 0, 0], ["F", "4h", 0, -0.0019, 0.6933], ["F", "4h", 0, 0.3729, 0.4275], ["F", "4h", 0, 0.3828, 0.0836], ["F", "4h", 0, 0.403, 0.7413], ["F", "8i", 0.2343, 0.346, 0.6087]], "relaxed_in": "r²SCAN", "starting_structure": "a measured one from the Crystallography Open Database"}, "values": {"sites": {"K": {"Vzz_1e21_V_per_m2": 1.33, "asymmetry": 0.95, "Vzz_axis": "at 80° to its shortest bond (to F)", "isotope": "39K", "quadrupole_coupling_size_MHz": 1.94, "highest_NQR_line_MHz": 1.11}, "Zr": {"Vzz_1e21_V_per_m2": -3.99, "asymmetry": 0.56, "isotope": "91Zr", "quadrupole_coupling_size_MHz": 17.0, "highest_NQR_line_MHz": 4.83}, "Sn": {"Vzz_1e21_V_per_m2": -20.1, "asymmetry": 0.18}, "F1": {"Vzz_1e21_V_per_m2": 5.9, "asymmetry": 0.63}, "F2": {"Vzz_1e21_V_per_m2": -5.16, "asymmetry": 0.75}, "F3": {"Vzz_1e21_V_per_m2": 5.53, "asymmetry": 0.04}, "F4": {"Vzz_1e21_V_per_m2": 6.83, "asymmetry": 0.42}, "F5": {"Vzz_1e21_V_per_m2": 7.48, "asymmetry": 0.12}, "F6": {"Vzz_1e21_V_per_m2": 7.49, "asymmetry": 0.17}}}, "ground_state": {"method": "r²SCAN", "program": "dft", "energy_above_hull_meV_per_atom": 0, "magnetic_order": "none"}, "notes_on_the_results": {"notes": ["Where the asymmetry is near 1, Vzz's sign and axis say little."]}, "run_times": {"this_property": ["r²SCAN single point with electric field gradients (40 atoms, 105 k-points): 26 s on 16 vCPUs (AMD EPYC)."]}}